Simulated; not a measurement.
{"formula": "AgGa2Se4", "space_group": "P-42m", "property": "plasma frequency and Fermi velocity", "method": {"name": "r²SCAN+rVV10", "program": "The DFT code and BoltzTraP2 26.3.1", "known_error": "In our tests on 28 metals, its plasma frequencies missed the measured ones by 13% in the median and were mostly too high, most of all in the magnets Fe and FeSn, at 1.7 and 2.6 times the measured."}, "notes": ["BoltzTraP2 interpolated the bands from 120 irreducible k-points. The sums over the Fermi surface are at 300 K, without spin–orbit coupling. The plasma frequency is Drude's, unscreened. All electrons are taken to have one mean free path λ, which isn't calculated. Correlations that make electrons heavier are left out."], "structure": {"cell": {"a": 5.284, "c": 6.237}, "sites": [["Ag", "1a", 0, 0, 0], ["Ga", "2f", 0.5, 0, 0.5], ["Se", "4n", 0.2726, 0.2726, 0.2574]], "relaxed_in": "r²SCAN+rVV10", "starting_structure": "a calculated one from the Alexandria database"}, "values": {"plasma_frequency_eV": 2.69, "rms_fermi_velocity_1e5_m_per_s": 3.77, "resistivity_times_mean_free_path_1e-16_ohm_m2": 26.9, "lowest_plasma_frequency_eV": 1.07, "highest_plasma_frequency_eV": 3.2, "resistivity_times_mean_free_path_along_best_axis_1e-16_ohm_m2": 19.6, "resistivity_times_mean_free_path_along_worst_axis_1e-16_ohm_m2": 102}, "ground_state": {"method": "r²SCAN+rVV10", "program": "dft", "energy_above_hull_meV_per_atom": 61, "magnetic_order": "none"}, "notes_on_the_results": {"notes": ["The plasma frequency is 3.20 eV in the ab plane and 1.07 along c, with a root mean square of 2.69. On their own k-mesh, these sums have 0.48 states per eV and atom at the Fermi level.", "The resistivity times λ is 19.6 × 10⁻¹⁶ Ω m² in the ab plane and 102 along c, with a harmonic mean of 26.9."]}, "run_times": {"this_property": ["r²SCAN+rVV10 single point with band energies (7 atoms, 256 k-points, bands at 60 k-points): 16 s on 4 vCPUs (AMD EPYC).", "r²SCAN+rVV10 single point with band energies, 2 runs (7 atoms, 256 k-points): 11 s (bands at 120 k-points) and 16 s (bands at 320 k-points) on 16 vCPUs (AMD EPYC).", "BoltzTraP2, band interpolation and Boltzmann transport, 2 runs (7 atoms, 3 bands): 2 s (60 irreducible k-points) and 3 s (120 irreducible k-points) on 4 vCPUs (Intel Xeon).", "Together these used 8.6 vCPU-minutes."]}}